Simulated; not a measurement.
{"series": "Scattering at the faces of Mo (bcc), with one of its outermost Mo atoms missing from the cell", "what_changes": "the face", "about": "These values are gathered from the members' own records, and the series may have further members that aren't given here. A pair of members is compared in the methods that have both. The methods disagree on it if two put it in opposite orders, each by more than any stated margin, and it's otherwise too close to tell if one is within that margin. Signs are counted likewise. A percentage is null where the mean size is within the margin. Agreement between methods doesn't show that they're right.", "quantities": [{"quantity": "the defect's cross-section, in Å²", "methods_and_checks": ["Plane-wave PAW DFT in the DFT code gave the probabilities with which the face reflects each Bloch state at the Fermi level of a half-infinite crystal into each other one. Boltzmann's equation then gave what that costs a current along the face, with the crystal's own band velocities and one mean free path for all states. Nothing is fitted. Structures were relaxed in r²SCAN (with rVV10 under a sheet), in cells about 1 nm wide, but for steps and ordered layers. A learned potential first relaxed any defects and roughness, and annealed or melted any cover that was laid at random, which may have ordered. All methods share those structures. Faces and their endings were chosen by their geometry, and not by their energies. drift_lost is 0 for a face that keeps every electron's velocity along it, and 1 for a diffuse one, and it passes 1 where electrons are turned back. One minus it is the specularity that gives a thick film the same resistivity under Fuchs' boundary condition on this crystal's own Fermi surface. That isn't the one that the free-electron formula would fit, nor the share that keeps its wavevector. The added resistivity times the thickness is for one such face on a film that is much thicker than the mean free path, and doesn't depend on that path. Both are means over the current's directions in the face, unless one is named. A point defect's cross-section is the rise in drift_lost over the flat bare face's, times the area for each defect. The atoms are frozen. Left out are roughness on scales beyond the cell, any conduction by surface states or by a covering layer itself, collisions while an electron lingers at the face, and a thin film's own quantised bands. This method missed its lab check. The main method differed from 14 measured rises in resistivity of thin single-crystal films, of 6 elemental metals, by a factor of 1.8 on average (all too low), with a guessed roughness or cover and the other face diffuse. In the one magnet it was over fourfold too low. It differed from 12 measured effects of covering or roughening a face by a factor of 2.0 on average, and on differences between one metal's covers did hardly better than predicting none. Nearly all of those measurements are from one laboratory. No compound has a firm check. Earlier calculations of scattering at faces missed too. For adsorbates in eight small cells, a cutoff of 570 eV, a thicker slab and a denser self-consistent mesh each moved drift_lost by at most 1.5%, four times the summed k-points by at most 3% (but one bare face's by 7%), and a deeper and finer relaxation by at most 6%. Cells 1.5 times as wide moved it by at most 3% for four rough faces and by +13% for an oxidised one, and raised four lone adsorbates' cross-sections by 0 to 23%. A smearing of 0.2 eV can itself change a face's reflections. Quantum wave packets, in tight-binding models fitted to DFT, were run on wide unrelaxed films 4 to 10 nm thick, with a lifetime of 15 fs. Their rise over the bulk's resistivity was the following multiple of this model's for the same finite film: 1.07 to 1.4 for rough Cu(111) and Cu(100), 1.4 to 1.6 for rough Rh(111), 1.6 to 2.4 for rough Mo(100), 0.8 to 0.9 for flat Cu(111), 1.2 to 1.3 for flat Rh(111), and 1.6 to 1.9 for flat Mo(100). On flat Cu(100) they gave a rise of 2 to 4%, where this model gives under 0.5%."], "members": [{"member": "Mo(110)", "note": "It has one in each 112 Å².", "r²SCAN": 37.6, "PBEsol": 37.7, "LAK": 38.2}, {"member": "Mo(100)", "note": "It has one in each 159 Å². In this cell the flat bare face is reconstructed, with its outermost atoms 0.25 Å rms off the crystal's period. It may differ in another cell or when warm.", "r²SCAN": 16.1, "PBEsol": 15.9, "LAK": 17.0}, {"member": "Mo(211)", "note": "It has one in each 146 Å².", "r²SCAN": 38.7, "PBEsol": 35.1, "LAK": 40.9}], "agreement": {"margin": 1.5, "all methods": {"on_each_member's_sign": {"agree": 3, "disagree": 0}, "on_each_pair's_order": {"agree": 2, "disagree": 1}}, "PBEsol against r²SCAN": {"on_each_member's_sign": {"agree": 3, "disagree": 0}, "on_each_pair's_order": {"agree": 2, "disagree": 0, "too_close_to_tell": 1}, "mean_difference": -1.23, "mean_absolute_difference_as_percent_of_the_mean_size": 4.2, "mean_absolute_difference_in_changes_between_members_as_percent_of_their_mean_size": 16.4}, "LAK against r²SCAN": {"on_each_member's_sign": {"agree": 3, "disagree": 0}, "on_each_pair's_order": {"agree": 2, "disagree": 0, "too_close_to_tell": 1}, "mean_difference": 1.23, "mean_absolute_difference_as_percent_of_the_mean_size": 4.0, "mean_absolute_difference_in_changes_between_members_as_percent_of_their_mean_size": 7.1}}}, {"quantity": "the rise in resistivity times thickness for one defect on each nm², in µΩ cm nm", "methods_and_checks": ["Plane-wave PAW DFT in the DFT code gave the probabilities with which the face reflects each Bloch state at the Fermi level of a half-infinite crystal into each other one. Boltzmann's equation then gave what that costs a current along the face, with the crystal's own band velocities and one mean free path for all states. Nothing is fitted. Structures were relaxed in r²SCAN (with rVV10 under a sheet), in cells about 1 nm wide, but for steps and ordered layers. A learned potential first relaxed any defects and roughness, and annealed or melted any cover that was laid at random, which may have ordered. All methods share those structures. Faces and their endings were chosen by their geometry, and not by their energies. drift_lost is 0 for a face that keeps every electron's velocity along it, and 1 for a diffuse one, and it passes 1 where electrons are turned back. One minus it is the specularity that gives a thick film the same resistivity under Fuchs' boundary condition on this crystal's own Fermi surface. That isn't the one that the free-electron formula would fit, nor the share that keeps its wavevector. The added resistivity times the thickness is for one such face on a film that is much thicker than the mean free path, and doesn't depend on that path. Both are means over the current's directions in the face, unless one is named. A point defect's cross-section is the rise in drift_lost over the flat bare face's, times the area for each defect. The atoms are frozen. Left out are roughness on scales beyond the cell, any conduction by surface states or by a covering layer itself, collisions while an electron lingers at the face, and a thin film's own quantised bands. This method missed its lab check. The main method differed from 14 measured rises in resistivity of thin single-crystal films, of 6 elemental metals, by a factor of 1.8 on average (all too low), with a guessed roughness or cover and the other face diffuse. In the one magnet it was over fourfold too low. It differed from 12 measured effects of covering or roughening a face by a factor of 2.0 on average, and on differences between one metal's covers did hardly better than predicting none. Nearly all of those measurements are from one laboratory. No compound has a firm check. Earlier calculations of scattering at faces missed too. For adsorbates in eight small cells, a cutoff of 570 eV, a thicker slab and a denser self-consistent mesh each moved drift_lost by at most 1.5%, four times the summed k-points by at most 3% (but one bare face's by 7%), and a deeper and finer relaxation by at most 6%. Cells 1.5 times as wide moved it by at most 3% for four rough faces and by +13% for an oxidised one, and raised four lone adsorbates' cross-sections by 0 to 23%. A smearing of 0.2 eV can itself change a face's reflections. Quantum wave packets, in tight-binding models fitted to DFT, were run on wide unrelaxed films 4 to 10 nm thick, with a lifetime of 15 fs. Their rise over the bulk's resistivity was the following multiple of this model's for the same finite film: 1.07 to 1.4 for rough Cu(111) and Cu(100), 1.4 to 1.6 for rough Rh(111), 1.6 to 2.4 for rough Mo(100), 0.8 to 0.9 for flat Cu(111), 1.2 to 1.3 for flat Rh(111), and 1.6 to 1.9 for flat Mo(100). On flat Cu(100) they gave a rise of 2 to 4%, where this model gives under 0.5%."], "members": [{"member": "Mo(110)", "note": "It has one in each 112 Å².", "r²SCAN": 3.96, "PBEsol": 3.86, "LAK": 4.16}, {"member": "Mo(100)", "note": "It has one in each 159 Å². In this cell the flat bare face is reconstructed, with its outermost atoms 0.25 Å rms off the crystal's period. It may differ in another cell or when warm.", "r²SCAN": 2.06, "PBEsol": 1.95, "LAK": 2.28}, {"member": "Mo(211)", "note": "It has one in each 146 Å².", "r²SCAN": 4.44, "PBEsol": 3.91, "LAK": 4.85}], "agreement": {"margin": 0.2, "all methods": {"on_each_member's_sign": {"agree": 3, "disagree": 0}, "on_each_pair's_order": {"agree": 2, "disagree": 0, "too_close_to_tell": 1}}, "PBEsol against r²SCAN": {"on_each_member's_sign": {"agree": 3, "disagree": 0}, "on_each_pair's_order": {"agree": 2, "disagree": 0, "too_close_to_tell": 1}, "mean_difference": -0.247, "mean_absolute_difference_as_percent_of_the_mean_size": 7.1, "mean_absolute_difference_in_changes_between_members_as_percent_of_their_mean_size": 18.1}, "LAK against r²SCAN": {"on_each_member's_sign": {"agree": 3, "disagree": 0}, "on_each_pair's_order": {"agree": 3, "disagree": 0}, "mean_difference": 0.277, "mean_absolute_difference_as_percent_of_the_mean_size": 7.9, "mean_absolute_difference_in_changes_between_members_as_percent_of_their_mean_size": 8.8}}}]}